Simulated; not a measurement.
{"formula": "SrCaCdAs2", "space_group": "Cmc2_1", "property": "spin–orbit splittings at the band edges", "method": {"name": "r²SCAN with spin–orbit coupling", "program": "dft", "known_error": "In our tests on 11 semiconductors with no atom heavier than tellurium, r²SCAN's split-off energies were typically 5% under the measured ones (in Carrier and Wei, arXiv:cond-mat/0403409), while its gaps are usually too narrow, and its spin splittings have had only one test against measurement (Sakano et al., arXiv:1205.3005)."}, "notes": ["The bands, and so the gap, were made self-consistent with spin–orbit coupling, with no atom moved.", "Coordinates of k are in the reciprocal axes of the conventional cell.", "The remaining notes are on the crystal's structure and ground state.", "The gap in r²SCAN+rVV10 is typically 20 to 30% too narrow, by our tests."], "caution": "Some of these results are doubtful; see the notes after them.", "structure": {"cell": {"a": 4.375, "b": 17.137, "c": 7.018}, "sites": [["Sr", "4a", 0, 0.1983, 0], ["Ca", "4a", 0, 0.0275, 0.317], ["Cd", "4a", 0, 0.4022, 0.1484], ["As", "4a", 0, 0.1736, 0.5344], ["As", "4a", 0, 0.4402, 0.5297]], "relaxed_in": "r²SCAN+rVV10", "starting_structure": "a calculated one, made by putting other elements into a structure from the Materials Project or the Crystallography Open Database and relaxing it with the learned potential PET-OMat"}, "values": {"r²SCAN_gap_without_the_coupling_eV": 1.18, "r²SCAN_gap_with_the_coupling_eV": 1.11, "valence_top_at": "near k = (0.01, 0.01, 0)", "conduction_bottom_at": "Γ", "valence_spin_splitting_meV": 8, "valence_spin_splitting_coefficient_α_eV_Å": 0.38, "conduction_spin_splitting_meV": 0, "conduction_spin_splitting_coefficient_α_eV_Å": "under 0.05"}, "ground_state": {"method": "r²SCAN+rVV10", "program": "dft", "energy_above_hull_meV_per_atom": 0, "magnetic_order": "none"}, "notes_on_the_results": {"notes": ["Without the coupling, the valence edge at Γ has three levels within 301 meV. With it, the second pair of levels there lies 115 meV lower than the first, and the third 431 meV lower. The closest fit to one threefold level has a split-off energy of 257 meV. That doesn't count as a value, since levels so far apart may be unrelated, and fit by chance.", "Without the coupling, the conduction edge isn't a threefold level that lies clear of the other bands, so it gets no split-off energy.", "Spins at the valence edge: the band's two branches lie 7.6 meV apart. The edge lies 0.010 Å⁻¹ from Γ, where time reversal makes them meet, and 1.9 meV higher than the band there. Near Γ they part by 2αk, with a linear coefficient α of 0.38 eV Å along [1 0 0] and next to nothing across it. The spins keep mostly to one axis, along [0 1 0]. Their component along it makes up 100% of their squared length, with each direction of k weighted by its splitting squared. Rashba's pattern makes up 51% of the spins' squared length, with the same weights.", "Spins at the conduction edge: the band's two branches lie within 1 meV of each other. Near Γ they have no splitting that is linear in k, or one with a coefficient under 0.05 eV Å. The fit gives about 0.016, which is too small to be resolved here."]}, "run_times": {"this_property": ["r²SCAN single point, 2 runs (10 atoms): 16 s (40 k-points) and 42 s (162 k-points) on 4 vCPUs (Intel Xeon).", "r²SCAN single point with band energies, 2 runs (10 atoms, 40 k-points): 14 s (bands at 4 k-points) and 58 s (bands at 62 k-points) on 4 vCPUs (Intel Xeon).", "r²SCAN+SOC single point with band energies (10 atoms, 40 k-points, with a search for the band edges over many further k-points): 45 s on 16 vCPUs (Intel Xeon).", "Together these used 21 vCPU-minutes."]}}